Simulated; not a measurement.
{"formula": "NbC", "space_group": "Fm-3m", "property": "the optical frequencies, with the atoms that move in each", "method": {"name": "lattice dynamics at Γ, starting from the crystal as relaxed in r²SCANh", "program": "our DFT code", "run_in": "r²SCANh", "as_run": ["Our DFT code calculated the vibrations at Γ from displacements in r²SCANh, for the relaxed crystal. No second code here has checked a metal's vibrations in a hybrid."], "in_general": "The harmonic frequencies at the zone centre of the primitive cell are calculated in the ground state's own method and magnetic order, for a metal or an insulator. They leave out the longitudinal shift, anharmonicity and the rest of the zone, so they can't show that a crystal is stable. Against 15 or more crystals' measurements, r²SCAN's and HSE06's highest frequency was typically 2 or 3% off, more if soft. Our DFT code gives the force constants, or VASP the forces on displaced atoms, from which our own scripts take them. The scripts impose the crystal's symmetry and the acoustic sum rule, and find the modes."}, "notes": ["Our DFT code calculated the vibrations at Γ from displacements in r²SCANh, for the relaxed crystal. No second code here has checked a metal's vibrations in a hybrid."], "values": {"lowest_optical_vibration_at_Γ_in_cm⁻¹": 522, "highest_vibration_at_Γ_without_the_longitudinal_shift_in_cm⁻¹": 522}, "structure": {"cell": {"a": 4.47}, "sites": [["Nb", "4a", 0, 0, 0], ["C", "4b", 0.5, 0.5, 0.5]], "relaxed_in": "r²SCANh", "starting_structure": "a measured one from the Crystallography Open Database"}, "notes_on_the_results": {"notes": ["Optical vibrations at Γ in cm⁻¹: 522 (×3). Its kinetic energy is 89% C and 11% Nb.", "Each element's frequency in cm⁻¹, if one of its atoms moved in every primitive cell, all in step, with the other atoms held, as a root mean square over sites and directions: Nb 177 and C 491. That leaves out the forces between an atom and its own copies, the nearest 3.2 Å away, so an atom that moved alone could be far faster. The root mean square of all the frequencies at Γ, with the three acoustic ones as zero, is 369 cm⁻¹."]}, "run_times": {"this_calculation": ["Our DFT code, r²SCANh finite-difference Γ-point phonons with their ground state (2 atoms, 21×21×21 k-mesh): 68 s on 32 vCPUs (AMD EPYC).", "Our DFT code, r²SCAN single point with band energies (2 atoms, 2,000 k-points, bands at 298 k-points): 7 s on 4 vCPUs (Intel Xeon).", "Together these used 37 vCPU-minutes."]}}